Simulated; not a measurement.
{"formula": "MgIn2S4", "space_group": "R-3m", "property": "band gap", "method": {"name": "HSE06, without phonons or spin–orbit coupling, but for the values that name the coupling", "program": "dft", "known_error": "In our tests on 150 semiconductors to which it gave 1 to 4 eV, HSE06 missed the measured gap by 0.3 eV on average, and was up to about 1 eV too narrow in ionic ones."}, "structure": {"cell": {"a": 3.895, "c": 37.838}, "sites": [["Mg", "3a", 0, 0, 0], ["In", "6c", 0, 0, 0.2363], ["S", "6c", 0, 0, 0.1266], ["S", "6c", 0, 0, 0.2992]], "relaxed_in": "r²SCAN+rVV10", "starting_structure": "a calculated one from the Alexandria database"}, "values": {"band_gap_eV": 2.03, "gap_type": "direct", "valence_top_at": "Γ", "conduction_bottom_at": "Γ", "least_direct_gap_eV": 2.03, "band_gap_with_spin_orbit_eV": 2.0}, "ground_state": {"method": "r²SCAN+rVV10", "program": "dft", "energy_above_hull_meV_per_atom": 38, "band_gap_eV": 1.46, "magnetic_order": "none"}, "notes_on_the_results": {"notes": ["The gap with spin–orbit coupling is HSE06's, less the 0.03 eV that the coupling takes from the gap in r²SCAN on this structure.", "The remaining notes are on the crystal's structure and ground state.", "The crystal lies 38 meV per atom above another structure of this formula, one from the Materials Project in space group Fd-3m."]}, "run_times": {"this_property": ["HSE06 single point with band energies (7 atoms, 98 k-points, bands at 2 k-points): 15 s on 16 vCPUs (AMD EPYC).", "r²SCAN single point, 2 runs (7 atoms): 6 s (100 k-points) and 8 s (256 k-points) on 4 vCPUs (Intel Xeon).", "r²SCAN single point with band energies, 2 runs (7 atoms, 100 k-points): 5 s (bands at 3 k-points) and 8 s (bands at 59 k-points) on 4 vCPUs (Intel Xeon).", "r²SCAN+SOC single point with band energies (7 atoms, 100 k-points, with a search for the band edges over many further k-points): 12 s on 16 vCPUs (Intel Xeon).", "Together these used 9.0 vCPU-minutes.", "Of these, the runs added for a study of the band edges with spin–orbit coupling (methods run: r²SCAN, r²SCAN+SOC) used 5.0 vCPU-minutes.", "A calculation may also rest on runs that weren't added for it."]}}